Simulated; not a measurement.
{"formula": "Sm3CoGaS7", "space_group": "P6_3", "property": "electric field gradients and quadrupole couplings", "method": {"name": "r²SCAN", "program": "our DFT code", "known_error": "In our tests on 74 crystals, none a known magnet or with a U, 83 quadrupole couplings lay typically 10% from the measured ones, but small ones can be far off, and in four salts with nearly degenerate d orbitals Fe's Mössbauer splittings were mostly 1.6 to 3 times too large."}, "notes": ["The gradients are for atoms at rest. Vzz is the tensor's principal value of largest size. A coupling is the size of eQVzz/h, for the isotope's tabulated quadrupole moment Q (Stone, IAEA, INDC(NDS)-0833, 2021). A site's number counts its element's sites in the structure's order.", "Any hyperfine field from the 4f moments of Sm is left out.", "The remaining notes are on the crystal's structure and ground state.", "Sm is calculated as trivalent, with its 4f electrons held in the core, so their moment and levels are left out. Its PAW file is pslibrary's, regenerated with an added f projector that was set by agreement with VASP.", "Sm's empty 4f level may really lie below the conduction band, and narrow the gap.", "r²SCAN can choose the wrong magnetic order, or give one to a crystal that really has none."], "caution": "The crystal's structure or ground state is in some doubt; see the notes after the results.", "structure": {"cell": {"a": 9.769, "c": 6.184}, "sites": [["Sm", "6c", 0.1559, 0.3766, 0], ["Co", "2a", 0, 0, 0.1802], ["Ga", "2b", "1/3", "2/3", 0.5755], ["S", "2b", "1/3", "2/3", 0.2127], ["S", "6c", 0.0902, 0.5679, 0.7269], ["S", "6c", 0.0996, 0.2324, 0.4142]], "relaxed_in": "r²SCAN", "starting_structure": "a calculated one from the Materials Project"}, "values": {"sites": {"Sm": {"Vzz_1e21_V_per_m2": null}, "Co": {"Vzz_1e21_V_per_m2": -9.81, "asymmetry": 0.33, "isotope": "59Co", "quadrupole_coupling_size_MHz": 99.6, "highest_NQR_line_MHz": 21.1}, "Ga": {"Vzz_1e21_V_per_m2": -0.27, "asymmetry": 0.22, "Vzz_axis": "towards a neighbouring S", "isotope": "69Ga", "quadrupole_coupling_size_MHz": 1.12, "highest_NQR_line_MHz": 0.564}, "S1": {"Vzz_1e21_V_per_m2": 7.95, "asymmetry": 0.01, "isotope": "33S", "quadrupole_coupling_size_MHz": 13.3, "highest_NQR_line_MHz": 6.67}, "S2": {"Vzz_1e21_V_per_m2": 6.35, "asymmetry": 0.12, "isotope": "33S", "quadrupole_coupling_size_MHz": 10.7, "highest_NQR_line_MHz": 5.34}, "S3": {"Vzz_1e21_V_per_m2": -3.93, "asymmetry": 0.31, "isotope": "33S", "quadrupole_coupling_size_MHz": 6.6, "highest_NQR_line_MHz": 3.35}}}, "ground_state": {"method": "r²SCAN", "program": "our DFT code", "energy_above_hull_meV_per_atom": 16, "magnetic_order_without_4f_moments": "antiferromagnetic", "kind_of_order_is_decided_in_this_method": false}, "notes_on_the_results": {"notes": ["In 10²¹ V/m², Vzz comes out as −10.9 (asymmetry 0.38) at Sm. That isn't given as a value, since the 4f electrons are frozen as a round shell, which leaves out their own gradient.", "By Löwdin's projections, Ga's p orbital along the axis of Vzz holds 0.59 electrons, and the two across it 0.58 each on average. These counts move charge from anions to cations, so they compare only between sites with like neighbours, and to about 0.03 electron. In our tests an imbalance of under 0.2 electron followed the gradient poorly.", "The gradients are those of the magnetic state, whose order, uneven filling of the orbitals or slight distortion can give a site a gradient or an asymmetry that the structure's symmetry forbids. Where it makes a site's atoms differ, the largest is given. Vzz runs from −3.93 to −2.60 at S3. An NQR line leaves out the hyperfine field of that order, which would split it.", "The remaining notes are on the crystal's structure and ground state.", "In its magnetic order, a distortion shifts atoms by up to 0.02 Å, which is averaged out in the structure that is given.", "Without a U, the gap in r²SCAN of a compound with moments on an open d shell can be several times too narrow."]}, "run_times": {"this_property": ["Our DFT code, r²SCAN single point with electric field gradients, with its SCF unconverged (48 atoms, 48 k-points, spin-polarised): 27 min on 16 vCPUs (AMD EPYC).", "Our DFT code, r²SCAN single point with electric field gradients (48 atoms, 48 k-points, spin-polarised): 12 min on 16 vCPUs (AMD EPYC).", "Our DFT code, r²SCAN single point, with its SCF unconverged (48 atoms, 48 k-points, spin-polarised): 26 min on 16 vCPUs (AMD EPYC).", "Our DFT code, r²SCAN single point (48 atoms, 48 k-points, spin-polarised): 9.8 min on 32 vCPUs (AMD EPYC).", "Together these used 22 vCPU-hours."]}}